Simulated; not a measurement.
{"formula": "Ba3P2S8", "space_group": "P-3m1", "property": "large polarons", "method": {"name": "r²SCAN+rVV10, by Fröhlich's model and Feynman's solution of it, from the band masses, the Born charges and the vibrations at Γ, with the response to a field in r²SCAN", "program": "dft", "known_error": "In our tests on six simple semiconductors and halides, the electrons' coupling lay within 20% of the value that follows from measurements in five (listed by Devreese, arXiv:cond-mat/0004497) and was half of it in CuCl (whose measured phonon we took from memory), and holes, edges of d or f bands and compounds of Pb, Bi or Po weren't tested."}, "notes": ["The remaining notes are on the crystal's structure and ground state.", "The gap in r²SCAN+rVV10 is typically 20 to 30% too narrow, by our tests."], "caution": "Some of these results are doubtful; see the notes after them.", "values": {"electron_frohlich_coupling": null, "electron_polaron_binding_meV": null, "electron_polaron_mass_m_e": null, "hole_frohlich_coupling": null, "hole_polaron_binding_meV": null, "hole_polaron_mass_m_e": null, "mean_longitudinal_polar_phonon_meV": null}, "structure": {"cell": {"a": 6.623, "c": 8.668}, "sites": [["Ba", "1a", 0, 0, 0], ["Ba", "2d", "1/3", "2/3", 0.3688], ["P", "2d", "1/3", "2/3", 0.7828], ["S", "2d", "1/3", "2/3", 0.0149], ["S", "6i", 0.1689, 0.8311, 0.692]], "relaxed_in": "r²SCAN+rVV10", "starting_structure": "a calculated one from the Materials Project"}, "ground_state": {"method": "r²SCAN+rVV10", "program": "dft", "energy_above_hull_meV_per_atom": 0, "magnetic_order": "none"}, "notes_on_the_results": {"notes": ["A vibration at Γ is imaginary, at 37i cm⁻¹, so the crystal would distort. That vibration's kinetic energy is 59% S and 38% Ba. The model can't be solved with that vibration. ε∞, which doesn't depend on the vibrations, is 4.83."]}, "run_times": {"this_property": ["r²SCAN+rVV10 finite-difference Γ-point phonons with their ground state (13 atoms, 48 k-points): 49 s on 16 vCPUs (AMD EPYC).", "r²SCAN DFPT permittivity and Born charges with their ground state (13 atoms, 48 k-points, 48-point k-mesh for the density and further k-points of its own for the field's response): 20 s on 16 vCPUs (AMD EPYC).", "r²SCAN+rVV10 single point with band energies, 2 runs (13 atoms, 36 k-points, bands at 56 k-points): 7 to 10 s each on 16 vCPUs (AMD EPYC).", "Together these used 23 vCPU-minutes."]}}